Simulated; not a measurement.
{"formula": "Ba2HfSe2S2", "space_group": "I4/mmm", "property": "point defect", "of": {"defect": "Al on Hf's site"}, "method": {"name": "HSE06 supercell at one k-point, with the atoms held where r²SCAN+rVV10 left them after a search in PBEsol, and corrected for its size", "program": "VASP 6.6.1, with our DFT code for the band gap and the permittivities, and pydefect 0.10.1 for the correction", "known_error": "Only two deep acceptors' levels were checked, which were 0.06 and 0.13 eV deeper than measured; it binds localised holes less deeply than our study in r²SCAN, by up to 2 eV in the widest gaps."}, "notes": ["Charges from +1 to −1 were calculated, in a supercell of 56 atoms whose images lie 9.9 Å apart. There, at one mean-value k-point, away from Γ, VASP relaxed nine defect structures with PBEsol, and then, with r²SCAN+rVV10, the best at each charge that the defect held. A relaxation stops, often at its first step in the second functional, once it is predicted to gain under 4 meV more in the first or 8 meV in the second, and that gain is counted. One that runs out of steps may have up to 50 meV left. The size correction (after Kumagai and Oba) uses a static permittivity of 17 to 30 by axis.", "Only the nearest neighbours are listed, so longer bonds may be left out.", "The remaining notes are on the crystal's structure and ground state.", "With spin–orbit coupling a gap in r²SCAN+rVV10 is usually too narrow, so it needn't be nearer the real one than the gap without."], "caution": "Some of these results are doubtful; see the notes after them.", "values": {"host_band_gap_eV": 1.41, "stable_charges": [0, -1], "further_charges_may_be_stable": true, "transition_levels": [{"charges": "0/-1", "above_valence_band_eV": null, "below_conduction_band_eV": null}]}, "structure": {"cell": {"a": 4.939, "c": 16.352}, "sites": [["Ba", "4e", 0, 0, 0.3611], ["Hf", "2a", 0, 0, 0], ["Se", "4e", 0, 0, 0.1644], ["S", "4c", 0, 0.5, 0]], "relaxed_in": "r²SCAN+rVV10", "starting_structure": "a calculated one from the Alexandria database"}, "ground_state": {"method": "r²SCAN+rVV10", "program": "our DFT code", "energy_above_hull_meV_per_atom": 0, "magnetic_order": "none"}, "notes_on_the_results": {"notes": ["VASP then ran HSE06 on three of the defect's structures and on the perfect cell, with the atoms held. Those are the states that were stable in r²SCAN or might become so, and the hybrid hasn't tested any other charge. The valence-band top is the perfect cell's highest level, moved by r²SCAN's step from its k-point to the true top, and the gap of 1.4 eV is HSE06's by our DFT code. These values leave out spin–orbit coupling, which narrows the ground state's gap by 0.11 eV.", "As the Fermi level rises through the gap, the defect's charge goes from 0 to −1. (0/−1) isn't settled: at a charge of 0, the study in r²SCAN, with self-interaction taken out, traps its hole, and the hybrid binds it less than that study does, and by under 0.6 eV if at all, on a structure from that study. It isn't known whether the defect can turn positive.", "Counting from the valence-band top, the study from r²SCAN+rVV10's energies, in the same gap, has (0/−1) at 0.41 eV. That study's energy at a charge of 0 isn't plain r²SCAN's, whose self-interaction tends to spread a carrier. The trapped hole's energy is taken from its orbital, as calculated in the same structure without that carrier.", "At a charge of −1, it has 4 S at 2.44 Å and 2 Se at 2.60 Å, where Hf had 4 S at 2.47 Å and 2 Se at 2.69 Å.", "With self-interaction taken out, the study in r²SCAN traps a hole 0.41 eV from the valence-band top, at a charge of 0. Methods can differ by half an eV or more on such a carrier, even on one structure.", "These further numbers aren't settled. A state at a charge of 0 isn't counted, since a carrier is bound less than in r²SCAN with its self-interaction taken out. If it is counted, then by HSE06's own states, at 0 and −1, (0/−1) lies 0.24 eV above the valence-band top.", "No starting structure put a second hole into the first one's distortion, so a state with two may lie lower than any here, which would deepen its level or add one.", "The remaining notes are on the crystal's structure and ground state.", "At its size, the gap in r²SCAN+rVV10 is typically 20 to 40% too narrow, by our tests, and can be under half the real one."]}, "run_times": {"this_property": ["Our DFT code, r²SCAN single point, 2 runs (7 atoms): 9 s (75 k-points) and 11 s (243 k-points) on 4 vCPUs (AMD EPYC).", "Our DFT code, r²SCAN single point with band energies, 2 runs (7 atoms, 147 k-points): 10 s (bands at 7 k-points) and 16 s (bands at 65 k-points) on 4 vCPUs (AMD EPYC).", "Our DFT code, HSE06 single point with band energies (7 atoms, 72 k-points, bands at 1 k-point): 33 s on 16 vCPUs (AMD EPYC).", "Our DFT code, r²SCAN single point with band energies (7 atoms, 147 k-points, bands at 4 k-points): 15 s on 4 vCPUs (Intel Xeon).", "Our DFT code, r²SCAN DFPT Γ-point phonons, permittivity and Born charges with their ground state (7 atoms, 147 k-points, further k-points of its own for the field's response): 24 s on 16 vCPUs (AMD EPYC).", "pydefect, finite-size charge corrections, 17 runs: 2 to 3 s each on 4 vCPUs, summing to 38 s.", "Its runs, timed or not, include those on the perfect crystal, and the semilocal search for the defect's structures."]}}